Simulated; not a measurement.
{"formula": "CsTe2Se", "space_group": "P-1", "property": "orbital make-up of the electronic states", "method": {"name": "r²SCAN+rVV10, with Löwdin's projections of the states", "program": "our DFT code", "known_error": "In our tests on 61 crystals, our DFT code and VASP agreed within 0.05 eV on a centre and 1 point on a share nine times in ten, but another choice of orbitals often changes a share by 10 to 60% of itself, and typically moves a centre by 0.1 eV, or by 0.3 for an early metal's d and 0.7 for a metal's p."}, "notes": ["Our DFT code projects the states on free atoms' orbitals, made orthogonal by Löwdin's method, and our own script averages over energy, so counts and shares are approximate.", "A shell's centre is the mean energy of the middle 80% of its filled states, over all its element's atoms, and its marks are the means around their 10% and 90% points. Its count includes its share of the bonds, so a formally empty shell has one too.", "Energies are from the valence-band top, and states are counted down to −17 eV. A shell may have gaps between its marks, so its centre is a mean and needn't be a level. Weight in a distant band can pull a mark far out, and the centre too.", "The shares of the highest filled and the lowest empty state are means over any states that are degenerate with them. Those within 0.3 eV can differ, since a flatter band nearby can outweigh that state.", "The rest of the states lies in shells that aren't named, such as most elements' outer s, or in no orbital, as between the atoms. Most metals' empty p shells aren't projected on, so their neighbours' counts and shares take in part of that weight.", "The empty d shell of Cs isn't projected on, so the other atoms' shares take in part of that weight.", "These states are calculated without spin–orbit coupling, which would split Cs 5p, Se 4p and Te 5p."], "caution": "The crystal's structure or ground state is in some doubt; see the notes after the results.", "structure": {"cell": {"a": 6.746, "b": 7.52, "c": 7.833, "alpha": 84.43, "beta": 63.43, "gamma": 65.82}, "sites": [["Cs", "2i", 0.2414, 0.1909, 0.3275], ["Te", "2i", 0.08, 0.1989, 0.8986], ["Te", "2i", 0.3373, 0.6699, 0.1672], ["Se", "2i", 0.3187, 0.3923, 0.6899]], "relaxed_in": "r²SCAN+rVV10", "starting_structure": "a calculated one from the Alexandria database"}, "values": {"filled_shells": {"Cs 5p": {"electrons_per_atom": 6.0, "centre_eV": -8.92, "lower_mark_eV": -9.1, "upper_mark_eV": -8.8}, "Te 5s": {"electrons_per_atom": 1.9, "centre_eV": -11.1, "lower_mark_eV": -13.5, "upper_mark_eV": -6.9}, "Te 5p": {"electrons_per_atom": 4.2, "centre_eV": -2.75, "lower_mark_eV": -6.1, "upper_mark_eV": -0.8}, "Se 4p": {"electrons_per_atom": 4.5, "centre_eV": -2.63, "lower_mark_eV": -5.6, "upper_mark_eV": -0.7}}, "shares_within_0.3_eV_of_the_valence_band_top_percent": {"Te 5p": 55, "Se 4p": 41, "Te 5s": 1, "the rest": 3}, "shares_within_0.3_eV_of_the_conduction_band_bottom_percent": {"Te 5p": 80, "Se 4p": 11, "Te 5s": 1, "the rest": 7}, "shares_of_the_highest_filled_state_percent": {"Te 5p": 52, "Se 4p": 46, "the rest": 2}, "shares_of_the_lowest_empty_state_percent": {"Te 5p": 86, "Se 4p": 5, "Te 5s": 1, "the rest": 8}}, "ground_state": {"method": "r²SCAN+rVV10", "program": "our DFT code", "energy_above_hull_meV_per_atom": 83, "magnetic_order": "none"}, "notes_on_the_results": {"notes": ["The highest energy at which Cs 5p holds most of the states is −8.60 eV, and the next band begins 3.40 eV above that.", "The remaining notes are on the crystal's structure and ground state.", "The crystal's relaxation moved far from the starting structure.", "In r²SCAN+rVV10, a gap as narrow as this crystal's is often half the real one, or less."]}, "run_times": {"this_property": ["Our DFT code, r²SCAN+rVV10 single point with density of states (8 atoms, 5×5×5 k-mesh, 640-point k-mesh for the density of states): 94 s on 16 vCPUs (Intel Xeon)."]}}